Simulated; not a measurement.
{"property": "capture of carriers at a defect's level", "host": "wurtzite ZnO", "formula": "ZnO", "space_group": "P6_3mc", "defect": "Ag on a site of Zn next to a vacancy of Zn", "symbol": "Ag_Zn–v_Zn", "level": "(+1/0)", "series": ["Capture at the levels of Ag_Zn–v_Zn in wurtzite ZnO", "Capture at the (+1/0) level of Ag_Zn in wurtzite ZnO, alone and with a neighbouring defect", "Capture at the (+1/0) level of v_Zn in wurtzite ZnO, alone and with a neighbouring defect"], "method": "Every value is calculated by DFT, and not measured, in our plane-wave PAW DFT code. Each is under its method's name: the screened hybrid HSE06; DD-r²SCAN, which is r²SCAN with a share of 1/ε∞ = 0.229 of unscreened exact exchange; the middle-range hybrid HISS; or plain r²SCAN, whose gap is too narrow. The cell has 140 sites, on r²SCAN's lattice, with one mean-value k-point and smooth cutoffs centred on 510 eV (HSE06 and HISS) and 540 eV (DD-r²SCAN and r²SCAN). Each charge's start came from a search of many sites, shapes and spins in r²SCAN and HSE06, on an earlier build. HSE06 relaxed those starts. To find two states that a downhill path joins, one charge's structure is then given the other charge and relaxed. Each method relaxed both states at those spins, and followed each along the line through the minima, with closed shells kept unpolarised. Lower electronic states were searched for at both minima's structures, and not at the other points. The points take a looser SCF tolerance than the default, which moved a test's energy by under 0.2 meV. Where the carrier leaves its orbital on the defect, the difference of the two curves is extended as a straight line. Levels have Kumagai and Oba's correction (Phys. Rev. B 89, 195205), and count from that method's own band edges. The ions beyond the cell are added, as a second vibration that a point charge displaces, to the relaxation energies, Huang–Rhys factors, light, barriers and cross-sections. Cross-sections follow Alkauskas, Yan and Van de Walle (Phys. Rev. B 90, 075202), on each method's anharmonic curves. All take HSE06's electron–phonon coupling with the bands within 26 meV of the edge, uncorrected for the cell's charge, and a point charge's Sommerfeld factor at HSE06's harmonic mean mass. That analysis is by our own code. There is no spin–orbit coupling, dispersion term, vibrational entropy or narrowing of the gap by vibrations.", "lab_check": {"result": "This kind missed most of the marks that were set before it was compared with measurements. Only its levels passed. The figures are HSE06's, mostly for Si, Ge and GaN, and no gate oxide or silicon nitride was checked.", "levels": "Passed in HSE06 and DD-r²SCAN, and missed in the other two. 55 of 57 were found, and missed by 0.13 eV on average (10% of the gap), and by up to 0.67. DD-r²SCAN's missed by 0.13, HISS's by 0.18 and r²SCAN's by 0.28. Differences within a host missed by 0.14 eV, which is 90% of their mean size, though those over 0.2 eV had the right sign in 93% of pairs. The only three in oxides (Ga₂O₃ and ZnO) were all about 0.4 eV too shallow (34 to 71% of their depth). HSE06's gaps of GaN and AlN are 8% too narrow, and the other hybrids' 5 to 16% too wide. Oxides' gaps may be further off.", "relaxation_energies": "Missed. 20 were too large by 0.17 eV on average (53% of the measured mean), as an offset and not a factor, and the other hybrids' were larger still. In GaN about 0.07 eV of that comes from how the measured ones are defined. Changes within a host were good to 28%, and those over 0.1 eV had the right sign in 96% of pairs. Ten phonon energies were 37% too low, largely as they leave out the ions beyond the cell.", "light": "Missed. All 16 energies were too low, by 0.45 eV on average (17%; DD-r²SCAN's missed by 12% and HISS's by 11%) and by up to 1.3 in ZnO, though changes over 0.2 eV within a host all had the right sign. Ten widths in GaN were within 11% on average, but their order was unreliable.", "cross_sections": "Missed badly. 30 of 44 got a value. The 16 that release under three times their relaxation energy were off by a median factor of 10, and by up to 10⁵. The other 14 were off by a median factor of about 6,000, and by up to 10¹⁰ or more, nearly all too low, as were all 7 at attractive centres.", "barriers": "Missed. The cross-sections' own had a value for only 11, which missed by 0.02 eV on average, or as much as their size. Of the 16 classical barriers on the curves, 8 were under 0.1 eV, and the rest were 0.12 to 2.3 eV. So a high barrier or a small cross-section here doesn't show that the real capture is slow."}, "known_error": "A random sample, of 69 levels of 25 defects, was repeated in HSE06 in a cell about twice as large, at one k-point. In gaps over 2 eV the levels moved by 0.3% of the gap on average, the relaxation energies by 1.5% of their mean and the barriers by 5% of theirs. In narrower gaps those were 1.3%, 7% and 27%, the last mostly in a few cases. Cross-sections typically moved under twofold, but at worst by over 10⁵ (in Ge). By the later, fuller set of those repeats, about one in nine distances between the minima, and one in seven Huang–Rhys factors, moved by 10% or more. Searching 26 crossings in all coordinates changed their barriers by about 20% of their mean, and lowered 5 by over 0.1 eV. In a small cell, VASP's HSE06 repeated 172 sums of the two relaxation energies to 0.3% of their mean in the wider gaps, and to 0.5% in the narrower. In one more it ended in another electronic state, and was 55% higher. A barrier that rests on an extended curve is rough. Searching 61 defects again, with three times the random moves, found a lower state at 7 of their 183 stable charges (4%).", "definitions": "Q is the mass-weighted distance along the straight line from the higher charge's minimum (x = 0) to the lower's (x = 1). A charge's relaxation energy is its energy at the other's structure above its own minimum. Its phonon energy is from the cell's curvature along Q about that minimum, and its Huang–Rhys factor counts the phonons in its relaxation. A barrier on the curves is the least classical energy at which the two states meet, with the carrier at its band's edge. Tunnelling or a crossing off the line can make a real activation energy far lower, and a repulsive centre's field adds to it. Marcus's is (released − λ)²/4λ, for the mean relaxation energy λ, where the two are within twofold. A capture is inverted if it releases more than the final charge's relaxation energy. Light's energies are vertical ones, between the level and that band's edge. They're given where they lie in the gap and both charges keep the carrier on the defect, and don't show that it glows. A width is at half height, for a Gaussian. It takes one vibration along the line for all those in the cell, and so is narrower than they would give wherever soft and stiff ones both take part. A cross-section is for direct capture by many phonons alone, into one final structure, and is the coefficient over √(3kT/m), with the density-of-states mass. It leaves out capture through excited or hydrogen-like states, other vibrations, Auger capture and light, so a real one can be far larger. The carrier is taken to be in its band, though many oxides trap holes by themselves. A host's atom between the sites, with an empty site beside it, has sometimes just swung aside by about 1 Å, with its bonds whole. A small v is a vacancy.", "notes_with_values_in_HSE06_unless_they_name_another_method": ["Some of these results are doubtful; see the notes after them."], "band_gap_eV": {"HSE06": 2.54, "HISS": 3.46}, "level_above_valence_band_eV": {"HSE06": 0.21, "HISS": 0.76}, "distance_between_the_minima_u½Å": {"HSE06": 3.15, "HISS": 3.33}, "longest_move_of_an_atom_Å": {"HSE06": 0.2, "HISS": 0.21}, "part_of_each_relaxation_energy_from_ions_beyond_the_cell_eV": 0.21, "states": [{"charge": 1, "net_spin_μB": 2, "structure_in_HSE06": "One Ag lies 0.55 Å from a 4-fold site of Zn, with 4 O at 1.89 to 2.26 Å. A 4-fold site of Zn is empty, 2.66 Å from the Ag.", "relaxation_is_a_rough_one_from_an_extended_curve_in": "HSE06", "relaxation_energy_eV": {"HSE06": 0.59, "HISS": 0.93}, "phonon_energy_meV": {"HSE06": 20, "HISS": 23}, "Huang_Rhys_factor": {"HSE06": 22.0, "HISS": 35.0}}, {"charge": 0, "net_spin_μB": 1, "structure_in_HSE06": "One Ag lies 0.68 Å from a 4-fold site of Zn, with 4 O at 1.89 to 2.30 Å. A 4-fold site of Zn is empty, 2.54 Å from the Ag.", "relaxation_is_a_rough_one_from_an_extended_curve_in": "DD-r²SCAN", "relaxation_energy_eV": {"HSE06": 0.79, "HISS": 1.08}, "phonon_energy_meV": {"HSE06": 24, "HISS": 27}, "Huang_Rhys_factor": {"HSE06": 27.0, "HISS": 35.0}}], "electron_capture": {"reaction": "Ag_Zn–v_Zn(+1) + e⁻ → Ag_Zn–v_Zn(0)", "centre": "attractive", "energy_released_eV": {"HSE06": 2.33, "HISS": 2.7}, "barrier_rests_on_an_extended_curve_in": "HSE06, DD-r²SCAN and HISS", "barrier_on_the_curves_eV": {"HSE06": "0.6 to 1.2, by where the extension begins"}, "Marcus's_barrier_eV": {"HSE06": 0.98, "HISS": 0.71}, "emitted_light_eV": {"HSE06": 1.54, "HISS": 1.62}, "its_width_at_0_K_eV": {"HISS": 0.45}, "doubts_on_the_cross_section": "The coupling was taken at a minimum beyond the stretch over which the curves follow one orbital, so it may be another orbital's. An attractive centre often captures much faster through its hydrogen-like states.", "direct_multiphonon_cross_section_at_300_K_cm²": {"HISS": 6.9e-22}, "in_HSE06": {"coupling_eV_per_u½Å": 0.011, "coupling_taken_at": "Ag_Zn–v_Zn(+1)", "Sommerfeld_factor_at_300_K": 8.9}}, "hole_capture": {"reaction": "Ag_Zn–v_Zn(0) + h⁺ → Ag_Zn–v_Zn(+1)", "centre": "neutral", "energy_released_eV": {"HSE06": 0.21, "HISS": 0.76}, "barrier_rests_on_an_extended_curve_in": "DD-r²SCAN", "barrier_on_the_curves_eV": {"HSE06": 0.08, "HISS": 0.01}, "Marcus's_barrier_eV": {"HSE06": 0.08, "HISS": 0.02}, "absorbed_light_that_frees_the_carrier_eV": {"HSE06": 1.0, "HISS": 1.84}, "doubts_on_the_cross_section": "The coupling was taken at a minimum beyond the stretch over which the curves follow one orbital, so it may be another orbital's. A value over 2.5e-14 cm² passes what s-wave scattering allows at 300 K, so it only shows that the capture is very fast.", "direct_multiphonon_cross_section_at_300_K_cm²": {"HSE06": 1.9e-15, "HISS": 2.5e-14}, "its_range_among_the_hybrids_in_decades": 1.3, "in_HSE06": {"coupling_eV_per_u½Å": 0.033, "coupling_taken_at": "Ag_Zn–v_Zn(+1)", "Sommerfeld_factor_at_300_K": 1.0, "coefficient_at_300_K_cm³_per_s": 1.7e-08, "cross_section_cm²": {"150 K": 7.8e-16, "450 K": 2.8e-15}, "its_activation_energy_near_300_K_eV": 0.03}}, "agreement_between_methods": {"the_level_lies": {"in the gap's lower half": "HSE06, DD-r²SCAN and HISS"}, "the_electron's_capture_is": {"inverted": "HSE06, DD-r²SCAN and HISS"}, "the_hole's_capture_is": {"not inverted": "HSE06 and HISS", "inverted": "DD-r²SCAN"}, "range_of_λ_among_the_hybrids_as_percent_of_its_mean": 38}, "atoms_in_HSE06": {"orbital_that_takes_the_carrier": "By Löwdin's projections at x = 0.5 and one k-point, which can make like atoms differ, it has 64% on O5 (mostly p) and 7% on O2 (mostly p), and 3% on the half of the atoms that is furthest from the defect.", "bonds_and_near_distances_that_change_most_Å_from_+1_to_0": ["O5–O1 3.894 → 3.692", "O5–O4 3.652 → 3.520", "Zn1–O5 2.035 → 1.912", "O5–Zn3 2.018 → 1.905", "O5–Zn2 2.019 → 1.921", "O5–O2 3.414 → 3.348", "Zn1–O3 1.960 → 2.025", "Zn2–O8 1.950 → 2.010", "O6–Ag1 2.246 → 2.297"], "shortest_distances_between_a_vacancy's_neighbours_Å": ["O–O 3.41 → 3.35 (3.24 in the perfect crystal)", "O–O 3.46 → 3.52 (3.21 in the perfect crystal)", "O–O 3.65 → 3.52 (3.21 in the perfect crystal)", "O–O 3.67 → 3.64 (3.21 in the perfect crystal)", "O–O 3.66 → 3.69 (3.24 in the perfect crystal)", "O–O 3.89 → 3.69 (3.24 in the perfect crystal)"], "columns": "atom | place at x = 0, in Å from the defect's middle | move to x = 1, in Å | moments at x = 0 and 1, in μB | Bader charges likewise", "nearest_atoms": ["Ag1 | 0.01 -0.74 -1.11 | -0.02 0.10 0.08 | 0.01 0.00 | 1.14 1.17", "O1 | -0.01 -1.67 0.54 | 0.00 0.02 0.03 | -0.01 0.00 | -1.03 -1.04", "O2 | 1.58 1.63 0.41 | 0.08 0.01 -0.02 | 0.05 0.01 | -1.26 -1.27", "O3 | -0.01 0.85 -2.30 | -0.01 0.03 0.01 | 0.01 0.00 | -1.16 -1.15", "O4 | -0.02 0.72 3.34 | 0.01 -0.01 0.01 | 0.82 0.83 | -0.77 -0.77", "O5 | -1.83 1.77 0.34 | 0.14 -0.13 0.05 | 0.82 0.01 | -0.78 -1.27", "O6 | -1.61 -1.98 -2.04 | 0.01 0.02 0.01 | 0.15 0.00 | -1.17 -1.20", "O7 | 1.62 -2.00 -2.06 | -0.04 0.04 0.03 | -0.15 0.00 | -1.18 -1.20", "Zn1 | -1.65 1.72 -1.68 | -0.03 0.01 0.16 | 0.02 0.00 | 1.32 1.30", "Zn2 | -1.61 3.62 1.12 | 0.01 -0.18 -0.06 | 0.02 0.00 | 1.32 1.31", "Zn3 | -3.33 0.67 1.13 | 0.11 0.07 -0.06 | 0.02 0.00 | 1.32 1.30", "O8 | -3.25 4.47 0.48 | 0.01 -0.01 0.01 | 0.03 0.00 | -1.29 -1.31"]}, "curves_in_HSE06": {"columns": "x | Q in u½Å | the cell's energy in eV above its own minimum, of Ag_Zn–v_Zn(+1) | of Ag_Zn–v_Zn(0). Brackets mark a point that the curve leaves out, as one charge's electrons are changing their state there or before it, and a dash one that wasn't obtained.", "points": ["-2.41 | -7.59 | 2.581 | –", "-1.74 | -5.49 | 1.387 | –", "-1.13 | -3.56 | 0.596 | –", "-0.56 | -1.77 | 0.148 | (0.887)", "0.00 | 0.00 | 0.000 | (0.580)", "0.25 | 0.79 | 0.028 | 0.358", "0.50 | 1.58 | 0.108 | 0.164", "0.75 | 2.36 | 0.222 | 0.042", "1.00 | 3.15 | (0.330) | 0.000", "1.46 | 4.60 | (0.512) | 0.148", "1.92 | 6.06 | – | 0.607", "2.39 | 7.55 | – | 1.403", "2.89 | 9.10 | – | 2.602"]}, "host_crystal": {"primitive_cell_Å": ["3.2354 0.0000 0.0000", "-1.6177 2.8020 0.0000", "0.0000 0.0000 5.2115"], "supercell_matrix": [[2, 4, -1], [1, -3, -1], [-4, -3, -1]], "nearest_image_Å": 12.4, "masses_of_one_band_and_valley_in_HSE06": {"electron": {"density_of_states": 0.25, "harmonic_mean": 0.25}, "hole": {"density_of_states": 1.7, "harmonic_mean": 0.7}}}, "notes_on_the_results": {"notes_with_values_in_HSE06_unless_they_name_another_method": ["In the search for starts Ag_Zn–v_Zn(+1) had another spin within 0.1 eV, so its spin is undecided.", "At the other charge's structure Ag_Zn–v_Zn(0) has a lower electronic state than the one whose values are given: by 0.43 eV in HISS (net spin 1 μB).", "In HSE06 the range of the electron's barrier includes an extension from a point at which two orbitals seem to mix, which tends to be too high.", "In HSE06 and DD-r²SCAN the carrier changes its orbital on the defect between the minima. The curves keep to one orbital, so barriers beyond that change are less sure.", "In DD-r²SCAN and HISS Ag_Zn–v_Zn(0) changes its electronic state on the way to the conduction band, probably as its remaining hole hops to the carrier's atom. Its curve is extended from before that change.", "In r²SCAN a carrier spread over the cell on relaxing, so there are no values."]}, "run_times": ["HSE06 relaxation and search for lower electronic states in our DFT code, 3 runs (139 atoms): 26 to 42 s each on one H100.", "HSE06 in our DFT code: both charges' relaxations, the points of both curves, and the searches for lower electronic states (139 atoms): 255 s on one H100.", "HSE06 relaxation of the perfect supercell, and band edges in the primitive cell, in our DFT code (140 atoms): 13 s on one H200.", "HSE06 electron–phonon couplings with the band edges in our DFT code (139 atoms): 152 s on one H100.", "DD-r²SCAN in our DFT code: both charges' relaxations, the points of both curves, and the searches for lower electronic states (139 atoms): 370 s on one H100.", "DD-r²SCAN relaxation of the perfect supercell, and band edges in the primitive cell, in our DFT code (140 atoms): 17 s on one H200.", "HISS in our DFT code: both charges' relaxations, the points of both curves, and the searches for lower electronic states (139 atoms): 409 s on one H100.", "HISS relaxation of the perfect supercell, and band edges in the primitive cell, in our DFT code (140 atoms): 26 s on one H200.", "r²SCAN in our DFT code: both charges' relaxations, the points of both curves, and the searches for lower electronic states (139 atoms): 1,026 s on 32 vCPUs (AMD EPYC 9755).", "r²SCAN relaxation of the perfect supercell, and band edges in the primitive cell, in our DFT code (140 atoms): 12 s on 32 vCPUs (AMD EPYC)."]}